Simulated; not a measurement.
{"formula": "CrSb2", "space_group": "Pnnm", "property": "relaxed structure and ground state", "method": {"name": "HSEsol", "program": "dft", "in_general": "The crystal is relaxed with density functional theory in a plane-wave PAW code, using HSEsol, a hybrid of PBEsol with a quarter of exact exchange at short range, with spin. DFT starts from a learned potential's guess (PET-MAD or PET-OMat) where that lies near the starting structure, and from the starting structure too where the guess goes far. A few collinear magnetic orders are tried wherever a moment survives, and the relaxation keeps the starting symmetry unless such an order lowers it. All this is at 0 K, for perfectly ordered crystals, without zero-point energy, spin–orbit coupling, a Hubbard U or long-range dispersion forces. Here r²SCAN relaxes each crystal first and searches its magnetic orders. HSEsol then relaxes it again on a coarser k-mesh, and its energy is corrected to the usual mesh by the change that r²SCAN shows between the two. In HSE06, where we tested it, that leaves an error of about 2 meV per atom in an insulator, and up to 20 in a metal. Where both functionals give a crystal no moments and a gap of over 0.15 eV, and r²SCAN shows that the coarser mesh displaces its structure, that is corrected in the same way.", "caveats": ["In a magnetic alloy or element, HSEsol has several states of the d orbitals, and one of lower symmetry may lie below this one. In our tests in HSE06 one did in four of eight such metals, by 0.04 to 0.21 eV per atom. Opposed spins can themselves lower the symmetry and reach such a state, so the difference between the two orders may be off by as much.", "HSEsol keeps HSE06's screening length, which HSE06's authors chose partly by its agreement with 13 solids' measured band gaps."]}, "notes": ["In a magnetic alloy or element, HSEsol has several states of the d orbitals, and one of lower symmetry may lie below this one. In our tests in HSE06 one did in four of eight such metals, by 0.04 to 0.21 eV per atom. Opposed spins can themselves lower the symmetry and reach such a state, so the difference between the two orders may be off by as much.", "HSEsol began from r²SCAN's result, and ran on a coarser k-mesh. Its energy is corrected to the usual mesh by the change that r²SCAN shows between the two, which in a metal leaves it uncertain by 5 to 20 meV per atom."], "caution": "Some of these results are doubtful; see the notes after them.", "values": {"volume_Å3_per_atom": 22.69, "density_g_per_cm3": 7.21, "formation_energy_eV_per_atom": -0.128, "band_gap_eV": 0.0, "magnetic_order": "antiferromagnetic", "net_spin_moment_μB_per_formula_unit": 0.0, "largest_atomic_spin_moment_μB": 3.33}, "structure": {"cell": {"a": 6.096, "b": 6.909, "c": 3.233}, "sites": [["Cr", "2a", 0, 0, 0], ["Sb", "4g", 0.1721, 0.3641, 0]], "relaxed_in": "HSEsol", "starting_structure": "a measured one from the Crystallography Open Database", "before_relaxation": {"space_group": "Pnnm", "cell": {"a": 6.027, "b": 6.874, "c": 3.272}, "sites": [["Cr", "2a", 0, 0, 0], ["Sb", "4g", 0.1764, 0.3638, 0]]}}, "measured": ["Measured at an unlisted temperature: a = 6.027 Å, b = 6.874 Å and c = 3.272 Å (Acta Chemica Scandinavica A 33, 469, 1979; COD 9012573). The relaxed volume is 0.5% larger. In the measured cell, the relaxed fractional coordinates put every atom within 0.03 Å of its measured place."], "notes_on_the_results": {"notes": ["Relaxed CrSb₂: space group Pnnm, 6 atoms in the primitive cell, 22.69 Å³ per atom, 7.21 g/cm³", "Neighbours: Cr has 6 Sb (2 at 2.73 and 4 at 2.74 Å) and 2 Cr at 3.23 Å. Sb has 3 Cr (1 at 2.73 and 2 at 2.74 Å) and 3 Sb (1 at 2.82 and 2 at 3.23 Å).", "Formation energy: −0.128 eV per atom, from antiferromagnetic bcc Cr (space group Im-3m) and rhombohedral Sb (space group R-3m).", "Magnetism: antiferromagnetic, with no net moment. Spins are opposed in all of the Cr–Cr pairs at 3.23 Å. The spins form alternating (011) layers, 2.9 Å apart. The moments within atomic spheres, whose radii are about 0.4 of each atom's shortest bond and so grow with it, are Cr ±3.33, Sb ±0.06 μB. r²SCAN searched the magnetic orders from 14 collinear starts, and its best with opposed spins was then relaxed in HSEsol, as were parallel spins. In HSEsol it lies 54 meV per Cr below them, give or take 60 on these k-meshes, which is too little to rank them. In r²SCAN itself, the best order with opposed spins lies 71 meV per Cr below parallel spins.", "This order shifts atoms by up to 0.02 Å, which is averaged out in the structure above.", "r²SCAN had relaxed the crystal to 23.43 Å³ per atom.", "Band gap (HSEsol): none, so it is a metal. The run keeps the crystal's symmetry, so it would miss a gap that needs orbitals or charges to order."]}, "run_times": {"this_calculation": ["r²SCAN single point, 19 runs (spin-polarised): from 6 s (6 atoms, 60 k-points) to 31 s (6 atoms, 600 k-points) on 4 vCPUs (AMD EPYC), summing to 5.8 min.", "r²SCAN single point, 13 runs (spin-polarised): from 7 s (12 atoms, 120 k-points, light settings) to 1.9 min (24 atoms, 160 k-points) on 16 vCPUs, summing to 5.5 min.", "r²SCAN relaxation, 5 runs (spin-polarised): from 13 s (12 atoms, 128 k-points, 6 steps) to 1.9 min (24 atoms, 81 k-points, 7 steps) on 16 vCPUs, summing to 4.0 min.", "HSEsol single point, 4 runs (spin-polarised): from 90 s (6 atoms, 96 k-points) to 11 min (12 atoms, 48 k-points) on 16 vCPUs, summing to 26 min.", "HSEsol relaxation, 2 runs (spin-polarised): 4.2 min (6 atoms, 96 k-points, 5 steps) and 24 min (12 atoms, 48 k-points, 6 steps) on 16 vCPUs (AMD EPYC).", "Together these used 17 vCPU-hours."]}}